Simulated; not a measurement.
{"formula": "MgF2", "space_group": "Pa-3", "property": "Seebeck coefficient against doping and temperature", "of": {"carriers": "electrons"}, "method": {"name": "Boltzmann equation at a constant relaxation time, on HSE06's bands with spin–orbit coupling, as our own script fitted them to its levels and r²SCAN's", "program": "The DFT code and BoltzTraP2 26.3.1"}, "notes": ["BoltzTraP2 interpolated the bands from 53 k-points that symmetry leaves distinct, and misses further points near the edges by about 1 meV.", "Each mass is that of one parabolic band with as many electrons and the same conductivity or Seebeck coefficient.", "While one sign of carrier conducts, the coefficient depends on how the relaxation time changes with energy, and not on its length. The second set of values has scattering in proportion to the density of states, which in doped crystals missed measurements by more, nearly always falling short, and sometimes had the wrong sign.", "The highest power factor is sought among the dopings of 10¹⁷ to 10²¹ per cm³ that give the coefficient the carriers' own sign, and leave the Fermi level within 0.5 eV of the gap.", "Doping only moves the Fermi level in the static crystal's bands, which is crude at 10²¹ per cm³. Phonon drag and polarons are left out, and whether the crystal can be so doped or so heated isn't calculated.", "The remaining notes are on the crystal's structure and ground state.", "A real form can lie above another if it is made at high pressure or temperature. DFT can also misrank two forms, as r²SCAN puts rutile above anatase, and hcp Co above bcc.", "The gap of a halide in r²SCAN is typically 25 to 35% too narrow, by our tests."], "caution": "Some of these results are doubtful; see the notes after them.", "values": {"net_doping_per_cm3": [1e+18, 1e+19, 1e+20, 1e+21], "seebeck_coefficient_microvolt_per_K": {"300 K": [-406, -215, -69, null], "600 K": [-496, -300, -126, null], "900 K": [-549, -352, -168, null]}, "seebeck_coefficient_with_scattering_by_density_of_states_microvolt_per_K": {"300 K": [-358, -174, -47, null], "600 K": [-449, -256, -91, null], "900 K": [-502, -306, -128, null]}, "conductivity_over_relaxation_time_1e18_per_ohm_m_s": {"300 K": [0.055, 0.55, 5.4, null], "600 K": [0.054, 0.54, 5.3, null], "900 K": [0.053, 0.53, 5.3, null]}, "fermi_level_above_the_conduction_band_bottom_eV": {"300 K": [-0.06, 0.01, 0.15, null], "600 K": [-0.17, -0.04, 0.13, null], "900 K": [-0.3, -0.12, 0.11, null]}, "conductivity_mass_in_electron_masses": {"300 K": [0.51, 0.51, 0.53, null], "600 K": [0.52, 0.52, 0.53, null], "900 K": [0.53, 0.53, 0.54, null]}, "seebeck_mass_in_electron_masses": {"300 K": [0.51, 0.51, 0.51, null], "600 K": [0.51, 0.51, 0.51, null], "900 K": [0.51, 0.51, 0.52, null]}, "highest_power_factor_over_relaxation_time_1e10_W_per_m_K2_s": {"300 K": 3.0, "600 K": 8.4, "900 K": 15}, "doping_at_that_power_factor_per_cm3": {"300 K": 3e+19, "600 K": 9e+19, "900 K": 2e+20}, "seebeck_coefficient_at_that_power_factor_microvolt_per_K": {"300 K": -129, "600 K": -130, "900 K": -131}, "gap_of_these_bands_eV": 9.38}, "structure": {"cell": {"a": 4.936}, "sites": [["Mg", "4a", 0, 0, 0], ["F", "8c", 0.341, 0.341, 0.341]], "relaxed_in": "r²SCAN", "starting_structure": "a calculated one from the Materials Project"}, "ground_state": {"method": "r²SCAN", "program": "dft", "energy_above_hull_meV_per_atom": 57, "magnetic_order": "none"}, "notes_on_the_results": {"notes": ["The bands are r²SCAN's, corrected by a fit to HSE06's own levels at 46 k-points. Near the edges the fit misses a point that is left out of it by about 1 meV, on average.", "The bands have a gap of 9.38 eV, against a gap of 8.02 eV in r²SCAN with spin–orbit coupling.", "Within 0.3 eV of their bottom, the conduction bands have minima at Γ (one valley).", "A null Seebeck coefficient at one doping is where the Fermi level would lie over 0.5 eV beyond the gap, which wasn't calculated.", "The remaining notes are on the crystal's structure and ground state.", "The crystal lies 57 meV per atom above another structure of this formula, one from the Materials Project in space group P4_2/mnm."], "on_the_method": {"known_error": "In our only tests with gaps over 1 eV in r²SCAN, on three oxides and TiCoSb, whose gaps reach 2.2 eV, it fell short of all 14 measured coefficients, typically by a third."}}, "run_times": {"this_property": ["r²SCAN+SOC single point with band energies, 2 runs (12 atoms, 5×5×5 k-mesh, bands at 35 k-points): 8 to 9 s each on 16 vCPUs (AMD EPYC).", "r²SCAN+SOC single point with band energies, 2 runs (12 atoms, 5×5×5 k-mesh): 7 s (bands at 6 k-points) and 9 s (bands at 7 k-points) on 4 vCPUs (AMD EPYC).", "Gaussian-process model of a hybrid's correction to the bands, 3 runs: 1 s each on 4 vCPUs (AMD EPYC), summing to 3 s.", "HSE06+SOC single point with band energies, 2 runs (12 atoms, 32 k-points, light settings): 61 s (bands at 18 k-points) and 67 s (bands at 22 k-points) on 16 vCPUs (AMD EPYC).", "BoltzTraP2, band interpolation and Boltzmann transport (12 atoms, 14 bands, 53 irreducible k-points): 6 s on 4 vCPUs (AMD EPYC).", "BoltzTraP2, band interpolation and search for valleys (12 atoms, 14 bands, 53 irreducible k-points): 2 s on 4 vCPUs (AMD EPYC).", "Together these used 40 vCPU-minutes."]}}